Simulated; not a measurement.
{"formula": "Cu2CdGeTe2Se2", "space_group": "Fmm2", "property": "point defect", "of": {"defect": "Se vacancy"}, "method": {"name": "HSE06 supercell at one k-point, with the atoms held where r²SCAN+rVV10 left them after a search in PBEsol, and corrected for its size", "program": "VASP 6.6.1, with our DFT code for the band gap and the permittivities, and pydefect 0.10.1 for the correction", "known_error": "Seven anion vacancies' levels were 0.5 eV from measured ones on average; those tests had no host whose gap r²SCAN closes."}, "notes": ["The remaining notes are on the crystal's structure and ground state.", "r²SCAN+rVV10 puts Cu's and Ag's filled d levels too high, so such a compound's gap is typically 0.6 to 1.1 eV too narrow, and can close."], "caution": "Some of these results are doubtful; see the notes after them.", "structure": {"cell": {"a": 8.407, "b": 8.452, "c": 11.439}, "sites": [["Cu", "8b", 0.25, 0.25, 0], ["Cd", "4a", 0, 0, 0.2255], ["Ge", "4a", 0, 0, 0.732], ["Te", "8c", 0, 0.2381, 0.8752], ["Se", "8d", 0.2285, 0, 0.6016]], "relaxed_in": "r²SCAN+rVV10", "starting_structure": "a calculated one from the Open Quantum Materials Database"}, "values": {"host_band_gap_eV": 0.61, "stable_charges": [0], "further_charges_may_be_stable": true, "transition_levels": []}, "ground_state": {"method": "r²SCAN+rVV10", "program": "our DFT code", "energy_above_hull_meV_per_atom": 30, "magnetic_order": "none"}, "notes_on_the_results": {"notes": ["Charges from +2 to 0 were calculated, in a supercell of 48 atoms whose images lie 11.0 Å apart. There, at one mean-value k-point, away from Γ, VASP relaxed six defect structures with PBEsol, and then, with r²SCAN+rVV10, the best at each charge that the defect held. A relaxation stops, often at its first step in the second functional, once it is predicted to gain under 4 meV more in the first or 8 meV in the second, and that gain is counted. One that runs out of steps may have up to 50 meV left. The size correction (after Kumagai and Oba) uses a static permittivity of 12.8 to 13.6 by axis, from our DFT code's perturbation theory with r²SCAN. That functional gives this crystal a direct gap of only 0.06 eV, so the permittivity is a rough one, from a coarse k-mesh that avoids the points of high symmetry.", "VASP then ran HSE06 on one of the defect's structures and on the perfect cell, with the atoms held. Those are the states that were stable in r²SCAN or might become so, and the hybrid hasn't tested any other charge. The valence-band top is the perfect cell's highest level, moved by r²SCAN's step from its k-point to the true top, and the gap of 0.6 eV is HSE06's by our DFT code. Spin–orbit coupling is left out, and may narrow that gap by up to a few tenths of an eV.", "The defect is neutral at every Fermi level, with no level found in the gap. No positive state was found to be stable in the gap. No negative state was found to be stable in the gap.", "Counting from the valence-band top, the study from r²SCAN+rVV10's energies, in the same gap, has no level in the gap.", "At a charge of 0, its 2 nearest Cu (at first 2.42 Å away) move about 0.7 Å outwards, its nearest Ge (at first 2.43 Å away) moves about 0.5 Å inwards, and its nearest Cd (at first 2.69 Å away) moves about 0.7 Å outwards.", "No run was made at a negative charge, since the search stops where PBEsol shows no level of the defect's own for more electrons, so such a state isn't ruled out.", "In r²SCAN+rVV10 the crystal's bands meet or nearly do, so its step to the valence-band top is rough."]}, "run_times": {"this_property": ["Our DFT code, r²SCAN single point, 2 runs (8 atoms): 12 s (4×4×4 k-mesh) and 37 s (432 k-points) on 4 vCPUs (AMD EPYC).", "Our DFT code, r²SCAN single point with band energies (8 atoms, 245 k-points, bands at 183 k-points): 16 s on 16 vCPUs (AMD EPYC).", "Our DFT code, r²SCAN single point with band energies, 3 runs (8 atoms): from 17 s (5×5×5 k-mesh, bands at 4 k-points) to 25 s (245 k-points, bands at 4 k-points) on 4 vCPUs (AMD EPYC), summing to 64 s.", "Our DFT code, HSE06 single point with band energies, 2 runs (8 atoms, 75 k-points): 90 s (bands at 4 k-points) and 1.7 min (bands at 3 k-points) on 16 vCPUs (AMD EPYC).", "Our DFT code, HSE06 single point (8 atoms, 75 k-points): 66 s on 16 vCPUs (AMD EPYC).", "Our DFT code, r²SCAN DFPT permittivity and Born charges with their ground state (8 atoms, 45 k-points): 14 min on 4 vCPUs (AMD EPYC).", "Our DFT code, r²SCAN DFPT Γ-point phonons with their ground state (8 atoms, 45 k-points): 14 min on 16 vCPUs (AMD EPYC).", "pydefect, finite-size charge corrections, 3 runs: 2 to 3 s each on 4 vCPUs, summing to 7 s.", "Its runs, timed or not, include those on the perfect crystal, and the semilocal search for the defect's structures."]}}